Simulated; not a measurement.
{"formula": "Ni2PtCu5", "space_group": "I4/mmm", "property": "plasma frequency and Fermi velocity", "method": {"name": "r²SCAN", "program": "The DFT code and BoltzTraP2 26.3.1", "known_error": "In our tests on 28 metals, its plasma frequencies missed the measured ones by 13% in the median and were mostly too high, most of all in the magnets Fe and FeSn, at 1.7 and 2.6 times the measured."}, "notes": ["BoltzTraP2 interpolated the bands from 1368 irreducible k-points. The sums over the Fermi surface are at 300 K, without spin–orbit coupling. The plasma frequency is Drude's, unscreened. All electrons are taken to have one mean free path λ, which isn't calculated. Correlations that make electrons heavier are left out.", "These are the figures of the magnetic order that is given, and can change much with that order."], "caution": "The crystal's structure or ground state is in some doubt; see the notes after the results.", "structure": {"cell": {"a": 3.63, "c": 14.216}, "sites": [["Ni", "4e", 0, 0, 0.2495], ["Pt", "2a", 0, 0, 0], ["Cu", "2b", 0, 0, 0.5], ["Cu", "8g", 0, 0.5, 0.1315]], "relaxed_in": "r²SCAN", "starting_structure": "a calculated one from the Alexandria database"}, "values": {"plasma_frequency_eV": 4.6, "rms_fermi_velocity_1e5_m_per_s": 4.45, "resistivity_times_mean_free_path_1e-16_ohm_m2": 12.0, "lowest_plasma_frequency_eV": 4.25, "highest_plasma_frequency_eV": 4.76, "resistivity_times_mean_free_path_along_best_axis_1e-16_ohm_m2": 11.0, "resistivity_times_mean_free_path_along_worst_axis_1e-16_ohm_m2": 15.0, "spin_polarisation_of_current_percent": 27}, "ground_state": {"method": "r²SCAN", "program": "dft", "energy_above_hull_meV_per_atom": 56, "magnetic_order": "ferromagnetic", "kind_of_order_is_decided_in_this_method": false}, "notes_on_the_results": {"notes": ["The plasma frequency is 4.76 eV in the ab plane and 4.25 along c, with a root mean square of 4.60.", "The resistivity times λ is 11.0 × 10⁻¹⁶ Ω m² in the ab plane and 15.0 along c, with a harmonic mean of 12.0.", "The mean plasma frequency is 3.66 eV for the majority spin and 2.79 eV for the minority spin, which add in squares. In these sums the two spins have 0.15 and 0.33 states per eV and atom, with root-mean-square velocities of 6.28 and 3.27 × 10⁵ m/s. With one relaxation time, the current's spin polarisation is 27%, in favour of the majority spin.", "The remaining notes are on the crystal's structure and ground state.", "The magnetic order is undecided, since the lowest states are too close to rank with confidence. DFT often gives a metal weak moments that the real one lacks, so this one's may not be real."]}, "run_times": {"this_property": ["r²SCAN single point with band energies, 10 runs (8 atoms, 1,024 k-points, spin-polarised): from 12 s (bands at 87 k-points) to 32 s (bands at 320 k-points) on 16 vCPUs (AMD EPYC), summing to 4.1 min.", "BoltzTraP2, band interpolation and Boltzmann transport, 4 runs (8 atoms): from 19 s (20 bands, 212 irreducible k-points) to 27 s (21 bands, 1,368 irreducible k-points) on 4 vCPUs (AMD EPYC), summing to 88 s.", "Together these used 71 vCPU-minutes."]}}